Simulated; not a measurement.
{"formula": "TiO2", "space_group": "I4_1/amd", "property": "a dopant's or impurity's charge states, levels and formation energy", "of": {"defect": "interstitial Mn"}, "series": ["Guests between the atoms in TiO2 (I4_1/amd)", "Mn between the atoms in different crystals"], "results": {"r²SCAN": {"method": {"name": "r²SCAN supercell at one k-point, searched from several starting structures in PBEsol, corrected for its size, and set against HSE06's band edges, with the energies of the states that are stable or nearly so from a larger supercell of 144 atoms", "program": "VASP 6.6.1 for the supercells and the alignment of the band edges, and our DFT code for the host's permittivities, gap in HSE06 and competing phases, with our own scripts for the search, the relaxations and the size correction", "known_error": "As it's run here, against 10 measured levels of interstitials (all in Si or Ge), this method was 0.08 eV off on average, or 7% of the gap (18% at worst), where guessing mid-gap is 27% off. Any that it didn't find in the gap (2) count as at its edge. That passed our mark. The tests of the method as it's run here weren't blind: the calculation, and our rules for which values count, were refined after results on those cases had been seen, though nothing was fitted to them. Formation energies were checked only for 8 interstitial 3d metals in Si, and were 0.43 eV (16%) from measured ones on average, and mostly too low.", "formation_energies": "They are VASP's, all lowered by 0.26 eV, which is our DFT code's difference from it on single points at a charge of +3, each with its own elements. That is because VASP's PAW files here are lighter. At a charge of +6 the shifted energy still lies about 0.38 eV above our DFT code's."}, "values": {"host_band_gap_in_HSE06_eV": 3.63, "stable_charges": [5, 4, 3, 2, 1], "further_charges_may_be_stable": true, "transition_levels": [{"charges": "+5/+4", "above_valence_band_eV": 1.03, "below_conduction_band_eV": 2.6}, {"charges": "+4/+3", "above_valence_band_eV": 1.63, "below_conduction_band_eV": 2.0}, {"charges": "+3/+2", "above_valence_band_eV": 3.42, "below_conduction_band_eV": 0.21}, {"charges": "+2/+1", "above_valence_band_eV": null, "below_conduction_band_eV": null}], "formation_energy_with_fermi_level_at_valence_band_top_eV": {"+5": -11.89, "+4": -10.86, "+3": -9.23, "+2": -5.81, "+1": null}, "formation_energy_with_fermi_level_in_mid_gap_eV": -3.78, "growth_for_these_energies": {"favours_the_defect": "most", "chemical_potentials_from_elements_at_0_K_eV": {"Mn": -0.32}, "in_equilibrium_with": ["solid MnTiO₃ from the Materials Project", "solid Ti₅O₉"]}, "unpaired_electrons": {"+5": 2, "+4": 3, "+3": 4, "+2": 3}, "capture_of_a_carrier": {"charge_before": 4, "captures": "electron", "zero_phonon_line_eV": 2.0, "relaxation_energy_eV": 1.17, "mean_phonon_energy_meV": 66, "huang_rhys_factor": 17.7, "classical_barrier_to_nonradiative_capture_eV": 0.15, "emission_peak_if_radiative_eV": 0.84, "emission_width_at_300_K_eV": 0.71}}, "bader_charges": {"method": "Bader's partition of r²SCAN's density in our DFT code, on VASP's structures and spins, in units of e. They are usually much smaller than formal charges.", "by_the_cell's_charge": {"+6": {"guest": 2.03, "nearest_neighbours": [{"element": "O", "count": 5, "mean_charge": -1.07, "in_the_perfect_crystal": -1.19}]}, "+5": {"guest": 2.02, "nearest_neighbours": [{"element": "O", "count": 5, "mean_charge": -1.08, "in_the_perfect_crystal": -1.19}]}, "+4": {"guest": 1.94, "nearest_neighbours": [{"element": "O", "count": 5, "mean_charge": -1.16, "in_the_perfect_crystal": -1.19}]}, "+3": {"guest": 1.75, "nearest_neighbours": [{"element": "O", "count": 5, "mean_charge": -1.23, "in_the_perfect_crystal": -1.19}]}, "+2": {"guest": 1.57, "nearest_neighbours": [{"element": "O", "count": 5, "mean_charge": -1.24, "in_the_perfect_crystal": -1.19}]}}}, "second_code": {"method": "Our DFT code repeated the stable states in r²SCAN as single points on VASP's structures and spins, with its own PAW files and its own energies of the elements. It then searched each for a lower electronic state, with the spin free and the atoms held. The structures, the band edges, any change in a larger supercell and any hydrogen-like estimate are taken from the first calculation, so those aren't checked.", "levels_above_valence_band": {"(+5/+4)": {"VASP_eV": 1.03, "dft_eV": 1.16, "difference_as_percent_of_the_gap": 3.4}, "(+4/+3)": {"VASP_eV": 1.63, "dft_eV": 1.76, "difference_as_percent_of_the_gap": 3.6}, "(+3/+2)": {"VASP_eV": 3.42, "dft_eV": 3.49, "difference_as_percent_of_the_gap": 1.9}}, "formation_energy_from_the_elements_in_mid_gap": {"VASP_eV": -3.85, "dft_eV": -4.1, "difference_as_percent": -6.7}, "search_by_charge": {"+6": "It found no state more than 0.05 eV lower.", "+5": "It found no state more than 0.05 eV lower.", "+4": "It found no state more than 0.05 eV lower.", "+3": "It found no state more than 0.05 eV lower.", "+2": "It found no state more than 0.05 eV lower."}}}, "HSE06": {"method": {"name": "HSE06 supercell at one k-point, with the atoms relaxed from where r²SCAN left them after a search in PBEsol, and also from where the other hybrid did, and corrected for its size, with r²SCAN's changes of energy in a larger supercell of 144 atoms", "program": "Our DFT code, after the semilocal runs in VASP 6.6.1, with our own scripts for the search, the relaxations and the size correction", "known_error": "As it's run here, against 9 measured levels of interstitials (all in Si or Ge), this method was 0.13 eV off on average, or 12% of the gap (28% at worst), where guessing mid-gap is 26% off. Any that it didn't find in the gap (2) count as at its edge. That missed our pass mark, since it lacked over a fifth of the levels. It gave no value for 1 more. The tests of the method as it's run here weren't blind: the calculation, and our rules for which values count, were refined after results on those cases had been seen, though nothing was fitted to them."}, "values": {"host_band_gap_eV": 3.67, "stable_charges": null, "transition_levels": [{"charges": "+7/+4", "above_valence_band_eV": 0.8, "below_conduction_band_eV": 2.87}, {"charges": "+4/+3", "above_valence_band_eV": 1.4, "below_conduction_band_eV": 2.27}, {"charges": "+3/+1", "above_valence_band_eV": null, "below_conduction_band_eV": null}, {"charges": "+1/0", "above_valence_band_eV": null, "below_conduction_band_eV": null}], "capture_of_a_carrier": {"charge_before": 4, "captures": "electron", "zero_phonon_line_eV": 2.27, "relaxation_energy_eV": 1.42, "mean_phonon_energy_meV": 74, "huang_rhys_factor": 19.1, "classical_barrier_to_nonradiative_capture_eV": 0.13, "emission_peak_if_radiative_eV": 0.84, "emission_width_at_300_K_eV": 0.81}}}, "DD-RSH-CAM": {"method": {"name": "DD-RSH-CAM supercell at one k-point, with the atoms relaxed from where r²SCAN left them after a search in PBEsol, and also from where the other hybrid did, and corrected for its size, with r²SCAN's changes of energy in a larger supercell of 144 atoms", "program": "Our DFT code, after the semilocal runs in VASP 6.6.1, with our own scripts for the search, the relaxations and the size correction", "known_error": "As it's run here, against 9 measured levels of interstitials (all in Si or Ge), this method was 0.23 eV off on average, or 20% of the gap (54% at worst), and mostly too high, where guessing mid-gap is 26% off. Any that it didn't find in the gap (2) count as at its edge. That missed our pass mark, since it lacked over a fifth of the levels. It gave no value for 1 more. The tests of the method as it's run here weren't blind: the calculation, and our rules for which values count, were refined after results on those cases had been seen, though nothing was fitted to them."}, "values": {"host_band_gap_eV": 4.66, "stable_charges": null, "transition_levels": [{"charges": "+4/+3", "above_valence_band_eV": 1.27, "below_conduction_band_eV": 3.39}, {"charges": "+3/+1", "above_valence_band_eV": 3.81, "below_conduction_band_eV": 0.85}, {"charges": "+1/0", "above_valence_band_eV": null, "below_conduction_band_eV": null}]}}}, "agreement": "This defect has no settled list of stable charges in HSE06 or DD-RSH-CAM, so the functionals aren't compared on those, or on whether it has donor or acceptor levels. The one level that can be compared is (+4/+3): r²SCAN, HSE06 and DD-RSH-CAM put it 45%, 38% and 27% of the way up their gaps, and differ by 18% of the gap. Levels that aren't settled in r²SCAN, HSE06 and DD-RSH-CAM are left out of this comparison, and may differ more. These results aren't independent: the hybrids start from r²SCAN's structures and spins, or from each other's, and try no other charge, and r²SCAN takes HSE06's band edges. At a charge of +7 their spins differ, with a net moment of 0 μB in r²SCAN, 4 μB in HSE06 and 4 μB in DD-RSH-CAM.", "formation_energy_from_the_elements_in_mid_gap": {"about": "The guest comes from its element at 0 K, and any atom that it replaces returns to its own, so no compound limits their chemical potentials. The Fermi level is in the middle of HSE06's gap, and each method has its own lowest charge there. The elements have r²SCAN's structures and magnetic orders in each method, but for weak moments and moves worth under 0.05 eV, and any change that r²SCAN found in a larger supercell is added in each. Unless it's noted otherwise, the r²SCAN and rev-vdW-DF2 values are VASP's, shifted by our DFT code's difference from it on single points in r²SCAN. The HSE06 value comes from the same code and supercells as its levels, with no dispersion forces. The rev-vdW-DF2 value comes from single points in VASP on r²SCAN's structures and spins, at each charge within 0.5 eV of the lowest in r²SCAN. HSE06's and rev-vdW-DF2's formation energies haven't been checked against measurements. The charge in mid-gap is +3 in r²SCAN, +4 in rev-vdW-DF2. The shift of VASP's values is 0.26 eV downwards.", "r²SCAN": {"program": "VASP, shifted towards our DFT code", "charge": 3, "energy_eV": -4.1}, "HSE06": {"no_value": "It isn't settled in this method."}, "rev-vdW-DF2": {"program": "VASP, shifted towards our DFT code", "charge": 4, "energy_eV": -3.28}, "agreement": {"on_the_sign": "they agree", "spread_eV": 0.82, "spread_as_percent_of_the_mean_size": 22}}, "explaining_quantities": {"about": "These are for the first supercell, and the charges that came out stable, except those whose energy is only an estimate. Each functional relaxes from the last one's structure, and stops once it's predicted to gain under 8 meV more (16 in r²SCAN, after its first step), so distances may be a few hundredths of an Å off its own minimum, or still the last one's. One k-point can split bonds that should be equal, by as much as 6% for a soft centre in a narrow gap, and so a splitting of that size doesn't show a real distortion. A guest's move off its site may be false too. Orbitals are Kohn–Sham ones at the supercell's one k-point, which misses the band edges, and count from that functional's own valence-band top with no correction for the cell's charge, so they aren't transition levels. The nearest atoms needn't all be bonded.", "host_band_edges_on_r²SCAN's_structure_with_the_mean_potentials_aligned": {"r²SCAN": {"valence_band_top_eV": 0.0, "conduction_band_bottom_eV": 2.51}, "HSE06": {"valence_band_top_eV": -0.63, "conduction_band_bottom_eV": 3.0}}, "host_static_permittivity_in_r²SCAN_principal_values": [27.2, 58.1, 58.1], "r²SCAN": {"moments_and_shares": "within VASP's atomic spheres", "by_charge": {"+6": {"is_settled": false, "nearest_atoms_Å": {"O": [1.69, 1.74, 1.75, 1.85, 1.85]}, "largest_move_of_a_host_atom_Å": 0.68, "the_cell's_moment_μB": 3, "moment_on_the_guest_μB": 1.98, "highest_filled_orbital": {"eV": -0.13, "percent_on_the_guest": 1}, "lowest_empty_orbital": {"eV": 0.94, "percent_on_the_guest": 0}}, "+5": {"no_atom_moved_in_this_functional": true, "nearest_atoms_Å": {"O": [1.69, 1.75, 1.75, 1.86, 1.85]}, "largest_move_of_a_host_atom_Å": 0.69, "the_cell's_moment_μB": 2, "moment_on_the_guest_μB": 1.98, "highest_filled_orbital": {"eV": -0.11, "percent_on_the_guest": 1}, "lowest_empty_orbital": {"eV": 1.12, "percent_on_the_guest": 52}}, "+4": {"no_atom_moved_in_this_functional": true, "nearest_atoms_Å": {"O": [1.78, 1.83, 1.84, 1.85, 1.85]}, "largest_move_of_a_host_atom_Å": 0.74, "the_cell's_moment_μB": 3, "moment_on_the_guest_μB": 2.68, "highest_filled_orbital": {"eV": 0.49, "percent_on_the_guest": 41}, "lowest_empty_orbital": {"eV": 1.97, "percent_on_the_guest": 60}}, "+3": {"no_atom_moved_in_this_functional": true, "nearest_atoms_Å": {"O": [1.86, 1.86, 1.89, 1.89, 2.1]}, "largest_move_of_a_host_atom_Å": 0.39, "the_cell's_moment_μB": 4, "moment_on_the_guest_μB": 3.55, "highest_filled_orbital": {"eV": 0.77, "percent_on_the_guest": 61}, "lowest_empty_orbital": {"eV": 2.93, "percent_on_the_guest": 2}}, "+2": {"nearest_atoms_Å": {"O": [1.9, 1.9, 1.95, 1.95, 2.06]}, "largest_move_of_a_host_atom_Å": 0.19, "the_cell's_moment_μB": 3, "moment_on_the_guest_μB": 3.18, "highest_filled_orbital": {"eV": 2.61, "percent_on_the_guest": 36}, "lowest_empty_orbital": {"eV": 2.93, "percent_on_the_guest": 2}}}}, "HSE06": {"moments_and_shares": "Hirshfeld's and Voronoi's, in our DFT code", "by_charge": {"+7": {"is_settled": false, "nearest_atoms_Å": {"O": [1.66, 1.72, 1.72, 1.85, 1.85]}, "largest_move_of_a_host_atom_Å": 0.71, "the_cell's_moment_μB": 4, "moment_on_the_guest_μB": 1.97, "highest_filled_orbital": {"eV": -0.05, "percent_on_the_guest": 0}, "lowest_empty_orbital": {"eV": 2.38, "percent_on_the_guest": 0}}, "+4": {"is_settled": false, "nearest_atoms_Å": {"O": [1.77, 1.83, 1.83, 1.84, 1.84]}, "largest_move_of_a_host_atom_Å": 0.77, "the_cell's_moment_μB": 3, "moment_on_the_guest_μB": 2.7, "highest_filled_orbital": {"eV": 0.23, "percent_on_the_guest": 19}, "lowest_empty_orbital": {"eV": 3.29, "percent_on_the_guest": 51}}, "+3": {"is_settled": false, "nearest_atoms_Å": {"O": [1.84, 1.84, 1.9, 1.9, 2.14]}, "largest_move_of_a_host_atom_Å": 0.38, "the_cell's_moment_μB": 4, "moment_on_the_guest_μB": 3.54, "highest_filled_orbital": {"eV": 0.23, "percent_on_the_guest": 37}, "lowest_empty_orbital": {"eV": 4.15, "percent_on_the_guest": 1}}, "+1": {"is_settled": false, "nearest_atoms_Å": {"O": [1.99, 2.01, 2.02, 2.07, 2.28]}, "largest_move_of_a_host_atom_Å": 0.16, "the_cell's_moment_μB": 4, "moment_on_the_guest_μB": 4.28, "highest_filled_orbital": {"eV": 3.02, "percent_on_the_guest": 5}, "lowest_empty_orbital": {"eV": 4.15, "percent_on_the_guest": 1}}}}, "DD-RSH-CAM": {"moments_and_shares": "Hirshfeld's and Voronoi's, in our DFT code", "by_charge": {"+7": {"is_settled": false, "nearest_atoms_Å": {"O": [1.79, 1.79, 1.79, 1.83, 1.83]}, "largest_move_of_a_host_atom_Å": 0.8, "the_cell's_moment_μB": 4, "moment_on_the_guest_μB": 2.87, "highest_filled_orbital": {"eV": -0.02, "percent_on_the_guest": 0}, "lowest_empty_orbital": {"eV": 2.95, "percent_on_the_guest": 5}}, "+4": {"is_settled": false, "nearest_atoms_Å": {"O": [1.78, 1.82, 1.83, 1.83, 1.83]}, "largest_move_of_a_host_atom_Å": 0.78, "the_cell's_moment_μB": 3, "moment_on_the_guest_μB": 2.98, "highest_filled_orbital": {"eV": -0.01, "percent_on_the_guest": 2}, "lowest_empty_orbital": {"eV": 3.82, "percent_on_the_guest": 46}}, "+3": {"is_settled": false, "nearest_atoms_Å": {"O": [1.83, 1.83, 1.9, 1.9, 2.13]}, "largest_move_of_a_host_atom_Å": 0.4, "the_cell's_moment_μB": 4, "moment_on_the_guest_μB": 3.66, "highest_filled_orbital": {"eV": 0.01, "percent_on_the_guest": 0}, "lowest_empty_orbital": {"eV": 5.13, "percent_on_the_guest": 0}}, "+1": {"is_settled": false, "nearest_atoms_Å": {"O": [1.99, 2.0, 2.02, 2.06, 2.25]}, "largest_move_of_a_host_atom_Å": 0.17, "the_cell's_moment_μB": 4, "moment_on_the_guest_μB": 4.43, "highest_filled_orbital": {"eV": 2.69, "percent_on_the_guest": 2}, "lowest_empty_orbital": {"eV": 5.14, "percent_on_the_guest": 0}}}}}, "structure": {"host": {"relaxed_in": "r²SCAN", "relaxed_by": "our DFT code", "origin_choice": 2, "cell": {"a": 3.778, "c": 9.58}, "sites": [["Ti", "4a", 0, 0.75, 0.125], ["O", "8e", 0, 0.25, 0.0823]], "starting_structure": "a measured one from the Crystallography Open Database"}, "defect_in_r²SCAN": {"supercell_vectors_Å": [[0.0, 0.0, 9.58], [-7.555, 7.555, 0.0], [-9.444, -1.889, 4.79]], "the_16_nearest_atoms_from_the_guest_by_charge_Å": {"+6, not settled": [["O", 0.0, -0.02, -1.69], ["O", 0.01, -1.62, 0.65], ["O", -0.01, 1.62, 0.65], ["O", 1.85, 0.01, 0.1], ["O", -1.85, 0.0, 0.1], ["Ti", 2.1, 0.0, -1.97], ["Ti", -2.11, 0.03, -1.97], ["Ti", -2.08, -2.01, 0.41], ["Ti", 2.06, 2.03, 0.41], ["Ti", -2.08, 2.04, 0.42], ["Ti", 2.11, -2.02, 0.4], ["O", 1.98, 1.89, -1.53], ["O", -1.98, 1.9, -1.54], ["O", 2.03, -1.88, -1.54], ["O", 0.0, 0.02, 3.18], ["O", -2.06, -1.87, -1.55]], "+5": [["O", 0.0, 0.0, -1.69], ["O", 0.0, 1.62, 0.66], ["O", 0.0, -1.62, 0.66], ["O", 1.85, -0.01, 0.11], ["O", -1.85, 0.01, 0.11], ["Ti", -2.1, 0.03, -1.97], ["Ti", 2.11, -0.03, -1.97], ["Ti", 2.07, 2.01, 0.4], ["Ti", -2.07, -2.01, 0.4], ["Ti", 2.07, -2.04, 0.42], ["Ti", -2.08, 2.04, 0.42], ["O", 1.97, 1.86, -1.53], ["O", -1.97, -1.87, -1.54], ["O", -1.99, 1.89, -1.53], ["O", 1.99, -1.9, -1.54], ["O", 0.01, 0.0, 3.18]], "+4": [["O", 0.0, 0.0, -1.78], ["O", 0.0, 1.76, 0.53], ["O", 0.0, -1.76, 0.53], ["O", -1.85, 0.01, 0.01], ["O", 1.85, -0.01, 0.01], ["Ti", 2.05, 2.02, 0.27], ["Ti", -2.05, -2.03, 0.27], ["Ti", -2.01, 0.03, -2.1], ["Ti", 2.04, -2.05, 0.28], ["Ti", 2.01, -0.04, -2.1], ["Ti", -2.04, 2.05, 0.28], ["O", 0.01, 0.0, 2.96], ["O", -1.97, -1.87, -1.67], ["O", 1.98, 1.87, -1.66], ["O", -1.99, 1.9, -1.67], ["O", 2.0, -1.9, -1.67]], "+3": [["O", 1.86, -0.01, 0.0], ["O", -1.86, 0.0, 0.0], ["O", 0.0, 1.78, 0.63], ["O", 0.0, -1.78, 0.63], ["O", 0.0, 0.0, -2.1], ["Ti", 2.02, 2.01, 0.33], ["Ti", -2.02, -2.02, 0.32], ["Ti", -1.94, 0.02, -2.12], ["Ti", 1.95, -0.02, -2.11], ["Ti", -2.03, 2.02, 0.32], ["Ti", 2.03, -2.03, 0.32], ["O", 0.02, 0.0, 3.09], ["O", -1.94, -1.88, -1.64], ["O", 1.96, 1.88, -1.63], ["O", -1.96, 1.89, -1.64], ["O", 1.97, -1.9, -1.64]], "+2": [["O", -1.88, 0.0, 0.21], ["O", 1.89, 0.0, 0.2], ["O", 0.0, 1.74, 0.88], ["O", 0.01, -1.75, 0.88], ["O", 0.01, -0.01, -2.06], ["Ti", -1.92, 0.01, -1.88], ["Ti", 1.93, -0.01, -1.88], ["Ti", -2.0, -1.99, 0.56], ["Ti", 2.0, 1.99, 0.56], ["Ti", -2.01, 2.0, 0.56], ["Ti", 2.01, -2.0, 0.56], ["O", -1.9, -1.89, -1.42], ["O", 1.92, 1.89, -1.41], ["O", -1.92, 1.89, -1.41], ["O", 1.94, -1.9, -1.42], ["O", 0.01, 0.0, 3.35]]}}}, "notes": {"on all the methods": ["Charges from +7 to +1 were calculated, in a supercell of 72 atoms whose images lie 9.6 Å apart. There, at one mean-value k-point, away from Γ, VASP relaxed 116 defect structures with PBEsol, and then, with r²SCAN, the best at each charge that the defect held. A relaxation stops, often at its first step in the second functional, once it is predicted to gain under 4 meV more in the first or 8 meV in the second (16 after its first step), and that gain is counted. One that runs out of steps may have up to 50 meV left. The size correction (after Kumagai and Oba) uses a static permittivity of 27 to 58 by axis. Of the structures in PBEsol, 72 began from random places, at charges of +6, +5, +4, +3, +2 and +1, and 17 of these came to no usable end. Where PBEsol left other forms near the best there, the lowest few were relaxed in r²SCAN too. That stage found no clearly lower state that is counted.", "Only its likeliest places and some random ones were calculated, so a lower one may have been missed.", "A guest that takes a host atom's site, and leaves that atom between the others, can count as this defect too, but the search often misses such forms. The values aren't compared with those of the two as separate defects, which may cost less.", "Only the nearest neighbours are listed, so longer bonds may be left out.", "Every value leaves out spin–orbit coupling, which in r²SCAN hardly changes the host's gap.", "The host was relaxed with its symmetry kept. On a coarser k-mesh that both codes took, VASP's gap with the supercell's PAW files differs from our DFT code's in HSE06 by −0.082 eV (−2.3%), and in DD-RSH-CAM by −0.095 eV (−2.1%). The conduction-band bottom is set by our DFT code's gap, so depths below it from VASP's cells would change by as much against VASP's own.", "DD-RSH-CAM's share of exact exchange comes from the electronic permittivity in r²SCAN, and wasn't made self-consistent. Fitted to the screening in the random-phase approximation on r²SCAN's bands, its inverse range is 1.39 Å⁻¹.", "The search can still miss a lower structure. In 91 settled defects of a random sample, twelve further random starting structures at each charge that they held lowered the least energy at some Fermi level by over 0.1 eV in 11, in r²SCAN's first supercell. The median of those falls was 0.4 eV (17% of the gap), and the largest 1.9 eV. Counting unstable charges too, 27 of 424 states fell by over 0.1 eV. This record's values include no such further random structures.", "To scale any error here, 0.1 eV is 2.8% of this crystal's gap in HSE06. The tests and other runs of ours that the methods' notes cite mostly used earlier builds of the programs."], "on r²SCAN": ["Aligned by the mean electrostatic potential, HSE06's valence-band top lies 0.63 eV below r²SCAN's, and its conduction-band bottom 0.49 eV above r²SCAN's, whose gap is 2.51 eV with the supercell's settings. Unless it is said below, a deep level stays put while those edges move, so its depth changes by that edge's shift.", "With r²SCAN, VASP also relaxed the states that are stable or nearly so in a larger supercell, of 144 atoms whose images lie 12.2 Å apart, and corrected them likewise. That changed their energies by +0.55 eV at +6, +0.20 eV at +5, +0.15 eV at +4, +0.02 eV at +3 and +0.02 eV at +2. The results include those changes, while the structures and the relaxation that follows a capture are the first cell's. Any other charge takes the change of the nearest one that was repeated. Counting from the valence-band top, the first cell alone gave (+6/+5) at 0.77 eV; (+5/+4) at 1.09 eV; (+4/+3) at 1.76 eV; (+3/+2) at 3.42 eV; (+2/+1) not settled; (+1/0) not settled. Not all of that is settled. A still larger cell might move (+6/+5) and (+4/+3) by up to as much again, either way.", "The level (+2/+1) isn't given: a further electron may well be held like the one before it, but this method can't show how deeply. It isn't known whether the defect can turn negative.", "At a charge of +3, with four unpaired electrons and 93% of the atoms' spin on one Mn, it has 5 O at 1.86 to 2.10 Å. At a charge of +2, with three unpaired electrons and 81% of the atoms' spin on one Mn, it has 5 O at 1.90 to 2.06 Å. At a charge of +4, with three unpaired electrons and 92% of the atoms' spin on one Mn, it has 5 O at 1.78 to 1.85 Å, and one O atom has moved 0.7 Å towards it. At a charge of +5, with two unpaired electrons and 87% of the atoms' spin on one Mn, it has 5 O at 1.69 to 1.86 Å. At a charge of +6, with three unpaired electrons and 60% of the atoms' spin on one Mn, it has 5 O at 1.69 to 1.85 Å.", "From its element at 0 K, whatever else that would form, it costs 0.32 eV less.", "At a charge of +4 the defect can capture an electron from the conduction-band bottom, which frees 2.00 eV. The atoms then move, by 2.3 amu^½ Å in mass-weighted distance, and give 1.17 eV to phonons, so the emission peaks at 0.84 eV. Of that relaxation, 0.22 eV is the correction for the cell's size, mostly for the ions' polarisation beyond it. The motion and its forces are only those within the cell. By the forces that set off that motion, the phonons' mean energy is 66 meV, and so the Huang–Rhys factor is 18. That makes the band 0.65 eV wide at half its height in the cold, and 0.71 eV at 300 K. The two states' parabolas cross 0.15 eV up, which is the classical barrier to capture without light. Any error in HSE06's gap passes into these energies. Stiff modes rule the phonons' mean energy, so the Huang–Rhys factor is a lower bound. This isn't the light of a transition within Mn's own d or f shells, which wasn't calculated. In our tests of an earlier version of this method in GaN, emission peaks were 0.15 to 0.9 eV too low, or 4 to 26% of its gap.", "Where Mn has a partly filled d or f shell, its levels are less sure, since r²SCAN misplaces such a shell. At a charge of +7 a state with four unpaired electrons lay lowest in PBEsol, but had some of its charge in a band. So the one that was kept, with no unpaired electrons, may be an excited state, and that charge more stable than it seems. At a charge of +6 the correction for the cell's size is 1.8 eV. It takes the charge as a point, and hasn't been tested here at so high a charge, so what rests on that state is less sure than usual.", "These further numbers aren't settled. By r²SCAN's own states, at +7, +6, +5, +4, +3, +2 and +1, (+2/+1) lies 0.36 eV inside the conduction band. A carrier in a wide orbital is counted from its band edge there, and moves with it from r²SCAN to HSE06. The energy of so spread an electron depends on the cell. At its one k-point, the perfect crystal's lowest empty level lies 0.43 eV above the conduction-band bottom.", "At a charge of +6 the last holes include some on the host's atoms, up to 5.8 Å from the guest. Their level is hardly deeper, if at all, than that of a hole in the perfect crystal, which we estimate at 0.35 eV. So that charge isn't counted. Whether a charge more positive than +5 is stable isn't known, since that turns on an energy that this method can't give. Whether a charge more negative than +1 is stable isn't known, since that turns on an energy that this method can't give.", "These numbers aren't settled, and are only for information. With the Fermi level at the valence-band top, the formation energy came out at −12.32 eV at a charge of +6, −2.20 eV or less at +1 and 1.43 eV or less at 0. A bound isn't a run's energy, but that of the next charge with a weakly bound carrier added. Counted from the valence-band top, the runs put the level (+6/+5) at 0.42 eV.", "No formation energy is given at a charge of +7, where the spin that lay lowest in PBEsol had some of its charge in a band, so that the one that was kept may be an excited state.", "O₂ is taken as no richer than at 1000 K and 1 bar, and all else is at 0 K. With the Fermi level less than 3.08 eV above the valence-band top its energy is below zero, so it would form until it had pushed the Fermi level back.", "The size correction reaches 1.7 eV in the first supercell, so the energy at a charge of +5 is less sure. The level (+3/+2) lies inside r²SCAN's own conduction band, and would leave the gap if it moved with that edge to HSE06's. In such a compound of Ti, HSE06's gap may be too wide as well as too narrow, and the levels' depths err with it. The edges' error also passes into the formation energies of charged states, and of those with a shallow or localised carrier.", "The chemical potentials rest on energies at 0 K in r²SCAN, by our DFT code, of the elements, the host and any competing phases, each relaxed within its symmetry and searched for lower magnetic states in small cells. Those phases were picked from lists of known and predicted crystals by earlier calculations and learned potentials' estimates, so one may have been missed. Unmeasured cells that seem to be only the host with a little of the guest weren't counted."], "on HSE06": ["Our DFT code then relaxed the perfect cell and twelve of the defect's structures in HSE06, on the same lattice. The perfect cell's atoms moved by up to 0.01 Å, which gained 0.06 eV, and the defect's structures were given the same moves beforehand. The valence-band top and the gap of 3.67 eV are HSE06's by our DFT code for the crystal's own cell, whose atoms were relaxed likewise, but on a k-mesh and with its symmetry kept. That widened the gap by 0.04 eV.", "At each structure's end our DFT code searched for a lower electronic state, with the net spin free. The atoms were held in that search, so it can miss a state that is lower only once they have moved. At a charge of +1 the state that counts is that search's, with four unpaired electrons, and lies 0.67 eV below the state with two unpaired electrons from which the search began, which is part of its gain on relaxing.", "At a charge of +7 the defect was also relaxed from the structure and spin that it has in DD-RSH-CAM, which gave no clearly lower state that it holds tightly. At a charge of +6 the defect was also relaxed from the structure and spin that it has in DD-RSH-CAM, which gave no clearly lower state that it holds tightly. At a charge of +2 the defect was also relaxed from the structure and spin that it has in DD-RSH-CAM, which gave no clearly lower state that it holds tightly. At a charge of +1 the defect was also relaxed from the structure and spin that it has in DD-RSH-CAM, which gave no clearly lower state that it holds tightly.", "With r²SCAN, VASP also relaxed the states that are stable or nearly so in a larger supercell, of 144 atoms whose images lie 12.2 Å apart, and corrected them likewise. That changed their energies by +0.55 eV at +6, +0.20 eV at +5, +0.15 eV at +4, +0.02 eV at +3 and +0.02 eV at +2. HSE06 wasn't run in that cell, and its energies at those charges are given the same changes. A still larger cell might move a level by up to as much again, either way. Any other charge takes the change of the nearest one that was repeated.", "As the Fermi level rises through the gap, the defect's charge seems to go from +7 to +4, then +3, then +1, then 0. (+7/+4) lies 0.80 eV above the valence-band top and 2.87 eV below the conduction-band bottom. It takes more than one electron at once (negative U), and there the charge +6 lies 0.23 eV higher and +5 lies 0.01 eV higher. (+4/+3) lies 1.40 eV above the valence-band top and 2.27 eV below the conduction-band bottom. (+3/+1) isn't settled: at a charge of +2, a further electron may well be held like the one before it, but this method can't show by how much. Whatever that state's energy, the charges +3 and +1 cross 3.54 eV above the valence-band top and 0.13 eV below the conduction-band bottom. The charge of +1 may not be stable at all, since the state at a charge of +2 may lie lower. (+1/0) isn't settled: at a charge of 0, a further electron may well be held like the one before it, but this method can't show by how much. It isn't known whether the defect can turn negative.", "Counting from the valence-band top, the study from r²SCAN's energies, in HSE06's gap of 3.63 eV on r²SCAN's structure, has (+6/+5) at 0.42 eV; (+5/+4) at 1.03 eV; (+4/+3) at 1.63 eV; (+3/+2) at 3.42 eV; (+2/+1) not settled; (+1/0) not settled. Not all of that study's levels are settled.", "At a charge of +3, with four unpaired electrons and 89% of the atoms' spin on one Mn, it has 5 O at 1.84 to 2.14 Å. At a charge of +4, with three unpaired electrons and 90% of the atoms' spin on one Mn, it has 5 O at 1.77 to 1.84 Å, and one O atom has moved 0.8 Å towards it. At a charge of +1, with four unpaired electrons and 77% of the atoms' spin on one Mn, it has 5 O at 1.99 to 2.28 Å. At a charge of +7, with four unpaired electrons and 85% of the atoms' spin on one Mn and two O, it has 5 O at 1.66 to 1.85 Å, and one O atom has moved 0.7 Å towards it.", "The defect's own relaxation in HSE06 gained 1.17 eV at +7, 0.14 eV at +6, 0.11 eV at +5, 0.05 eV at +4, 0.03 eV at +3, 0.02 eV at +2 and 0.70 eV at +1.", "At a charge of +4 the defect can capture an electron from the conduction-band bottom, which frees 2.27 eV. The atoms then move, by 2.4 amu^½ Å in mass-weighted distance, and give 1.42 eV to phonons, so the emission peaks at 0.84 eV. Of that relaxation, 0.21 eV is the correction for the cell's size, mostly for the ions' polarisation beyond it. The motion and its forces are only those within the cell. By the forces that set off that motion, the phonons' mean energy is 74 meV, and so the Huang–Rhys factor is 19. That makes the band 0.77 eV wide at half its height in the cold, and 0.81 eV at 300 K. The two states' parabolas cross 0.13 eV up, which is the classical barrier to capture without light. Any error in HSE06's gap passes into these energies. Stiff modes rule the phonons' mean energy, so the Huang–Rhys factor is a lower bound. This isn't the light of a transition within Mn's own d or f shells, which wasn't calculated. This hybrid's light, as it's calculated here, wasn't checked against measurement.", "Where Mn has a partly filled d or f shell, its levels are less sure, since its starting structures and spins come from semilocal functionals, and a hybrid too can misplace such a shell. At a charge of +7 the correction for the cell's size is 0.3 eV. It takes the charge as a point, and hasn't been tested here at so high a charge, so what rests on that state is less sure than usual.", "These further numbers aren't settled. By HSE06's own states, at +7, +6, +5, +4, +3, +2 and +1, (+3/+2) lies 0.13 eV inside the conduction band.", "In the study in r²SCAN, the last hole at a charge of +7 is bound hardly more deeply, if at all, than one that traps itself in the perfect crystal, which gains 0.35 eV with its self-interaction avoided. So it may belong or pass to the host, and that charge may not be stable. In such a compound of Ti, HSE06's gap may be too wide as well as too narrow, and the levels' depths err with it.", "The search can miss holes that are trapped on separate anions, and the hybrid was given a further start for them only where its notes say so, on one choice of atoms. So a state with several holes may lie lower than any here, by some tenths of an eV or more, which would move or add levels on the valence band's side."], "on DD-RSH-CAM": ["Our DFT code then relaxed the perfect cell and 13 of the defect's structures in DD-RSH-CAM, on the same lattice. The perfect cell's atoms moved by up to 0.03 Å, which gained 0.21 eV, and the defect's structures were given the same moves beforehand. The valence-band top and the gap of 4.66 eV are DD-RSH-CAM's by our DFT code for the crystal's own cell, whose atoms were relaxed likewise, but on a k-mesh and with its symmetry kept. That widened the gap by 0.09 eV. DD-RSH-CAM's share of exact exchange falls from 100% at short range to 17% at long range, which is the inverse of the crystal's electronic permittivity, and is half way between at 0.3 Å. Where a band edge is made of d levels whose shell isn't full, DD-RSH-CAM's gap can be far too wide: by 1 to 3 eV in the monoxides from MnO to NiO (Liu et al., 2020, J. Phys.: Condens. Matter 32, 015502). In our tests it is 0.7 eV too wide in TiO₂, whose shell is empty, and in LiCoO₂, whose cobalt has no moment, it is 6.5 eV where HSE06 gives 4.2.", "At a charge of +7 the last holes include some on the host's atoms, up to 5.9 Å from the guest. Their level of 1.21 eV is hardly deeper, if at all, than that of a hole in the perfect crystal, which we estimate at 1.33 eV. So that charge isn't counted. Whether a charge more positive than +4 is stable isn't known.", "At each structure's end our DFT code searched for a lower electronic state, with the net spin free. The atoms were held in that search, so it can miss a state that is lower only once they have moved. For the states that count it found none more than 0.03 eV lower.", "At a charge of +7 the defect was also relaxed from the structure and spin that it has in HSE06, which gave no clearly lower state that it holds tightly. At a charge of +6 the defect was also relaxed from the structure and spin that it has in HSE06, which gave no clearly lower state that it holds tightly. At a charge of +5 the defect was also relaxed from the structure and spin that it has in HSE06, which gave no clearly lower state that it holds tightly. At a charge of +2 the defect was also relaxed from the structure and spin that it has in HSE06, which gave no clearly lower state that it holds tightly. At a charge of +1 the defect was also relaxed from the structure and spin that it has in HSE06, which gave the state that counts, whose gain on relaxing is from there.", "With r²SCAN, VASP also relaxed the states that are stable or nearly so in a larger supercell, of 144 atoms whose images lie 12.2 Å apart, and corrected them likewise. That changed their energies by +0.55 eV at +6, +0.20 eV at +5, +0.15 eV at +4, +0.02 eV at +3 and +0.02 eV at +2. DD-RSH-CAM wasn't run in that cell, and its energies at those charges are given the same changes. A still larger cell might move a level by up to as much again, either way. Any other charge takes the change of the nearest one that was repeated.", "As the Fermi level rises through the gap, the defect's charge seems to go from +7 to +4, then +3, then +1, then 0. (+7/+4) isn't settled, and came out 1.21 eV above the valence-band top and 3.45 eV below the conduction-band bottom. It takes more than one electron at once (negative U), and there the charge +6 lies 0.49 eV higher and +5 lies 0.52 eV higher. (+4/+3) lies 1.27 eV above the valence-band top and 3.39 eV below the conduction-band bottom. (+3/+1) lies 3.81 eV above the valence-band top and 0.85 eV below the conduction-band bottom. It takes more than one electron at once (negative U), and there the charge +2 lies 0.44 eV higher. (+1/0) isn't settled: at a charge of 0, a further electron may well be held like the one before it, but this method can't show by how much. It isn't known whether the defect can turn negative.", "Counting from the valence-band top, the study from r²SCAN's energies, in HSE06's gap of 3.6 eV, has (+6/+5) at 0.42 eV; (+5/+4) at 1.03 eV; (+4/+3) at 1.63 eV; (+3/+2) at 3.42 eV; (+2/+1) not settled; (+1/0) not settled. That puts (+6/+5) 3.21 eV, (+5/+4) 2.60 eV, (+4/+3) 2.00 eV and (+3/+2) 0.21 eV below HSE06's conduction-band bottom. Not all of that study's levels are settled.", "At a charge of +3, with four unpaired electrons and 91% of the atoms' spin on one Mn, it has 5 O at 1.83 to 2.13 Å. At a charge of +4, with three unpaired electrons and 91% of the atoms' spin on one Mn, it has 5 O at 1.78 to 1.83 Å, and one O atom has moved 0.8 Å towards it. At a charge of +1, with four unpaired electrons and 77% of the atoms' spin on one Mn, it has 5 O at 1.99 to 2.25 Å. At a charge of +7, with four unpaired electrons and 48% of the atoms' spin on one Mn, it has 5 O at 1.79 to 1.83 Å, and one O atom has moved 0.8 Å towards it.", "The defect's own relaxation in DD-RSH-CAM gained 1.97 eV at +7, 0.53 eV at +6, 0.47 eV at +5, 0.11 eV at +4, 0.05 eV at +3, 0.51 eV at +2 and 0.05 eV at +1.", "The following capture's numbers are only for information, and aren't settled, since one of its two states isn't counted as stable. At a charge of +7 the defect can capture an electron from the conduction-band bottom, which frees 2.96 eV. The atoms then move, by 2.2 amu^½ Å in mass-weighted distance, and give 0.01 eV to phonons, so the emission peaks at 2.95 eV. By the forces that set off that motion, the phonons' mean energy is 96 meV, and so the Huang–Rhys factor is 0.1. That makes the band 0.07 eV wide at half its height in the cold, and 0.07 eV at 300 K. The two states' parabolas cross 217.6 eV up, which is the classical barrier to capture without light. Any error in DD-RSH-CAM's gap passes into these energies. This capture is at the level (+7/+6), 1.70 eV above the valence-band top and 2.96 eV below the conduction-band bottom. That isn't among the levels above, since the state at a charge of +6 misses being stable by 0.49 eV where it comes nearest. In that state, with three unpaired electrons and 57% of the atoms' spin on one Mn, it has 5 O at 1.79 to 1.83 Å, and one O atom has moved 0.8 Å towards it.", "Where Mn has a partly filled d or f shell, its levels are less sure, since its starting structures and spins come from semilocal functionals, and a hybrid too can misplace such a shell. At a charge of +7 the correction for the cell's size is 0.6 eV. It takes the charge as a point, and hasn't been tested here at so high a charge, so what rests on that state is less sure than usual.", "The search can miss holes that are trapped on separate anions, and the hybrid was given a further start for them only where its notes say so, on one choice of atoms. So a state with several holes may lie lower than any here, by some tenths of an eV or more, which would move or add levels on the valence band's side."]}, "run_times": ["HSE06 single point, with a search for lower states, in our DFT code (72 atoms): 13 s on one H200.", "HSE06 relaxation, with a search for lower states, in our DFT code (72 atoms): 12 s on one H200.", "HSE06 band edges of the host in our DFT code (6 atoms): 8 s on 16 vCPUs (AMD EPYC).", "HSE06 relaxation of the host's own cell in our DFT code (6 atoms): 70 s on 8 vCPUs (Intel Xeon).", "HSE06 band edges of the host in our DFT code (6 atoms): 18 s on 8 vCPUs (AMD EPYC).", "HSE06 relaxation, with a search for lower states, in our DFT code, 13 runs (72 to 73 atoms): 605 to 7,154 s each on 8 vCPUs (AMD EPYC, Intel Xeon).", "DD-RSH-CAM single point, with a search for lower states, in our DFT code (72 atoms): 23 s on one H200.", "DD-RSH-CAM relaxation, with a search for lower states, in our DFT code (72 atoms): 13 s on one H200.", "DD-RSH-CAM band edges of the host in our DFT code (6 atoms): 13 s on 16 vCPUs (AMD EPYC).", "DD-RSH-CAM relaxation of the host's own cell in our DFT code (6 atoms): 35 s on 8 vCPUs (AMD EPYC).", "DD-RSH-CAM band edges of the host in our DFT code (6 atoms): 32 s on 8 vCPUs (AMD EPYC).", "DD-RSH-CAM relaxation, with a search for lower states, in our DFT code, 14 runs (72 to 73 atoms): 1,043 to 14,689 s each on 8 vCPUs (AMD EPYC, Intel Xeon).", "HSE06 single point, with a search for lower states, in our DFT code (73 atoms): 823 s on 8 vCPUs (Intel Xeon).", "DD-RSH-CAM single point, with a search for lower states, in our DFT code (73 atoms): 836 s on 8 vCPUs (Intel Xeon).", "HSE06 single point of a reference in our DFT code (29 atoms): 1,838 s on 8 vCPUs (AMD EPYC).", "r²SCAN single point, with a search for lower states, in our DFT code, 6 runs (72 to 73 atoms): 39 to 163 s each on 8 vCPUs (AMD EPYC, Intel Xeon).", "r²SCAN single point of a reference in our DFT code (29 atoms): 104 s on 8 vCPUs (AMD EPYC)."]}